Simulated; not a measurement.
{"formula": "Hf2Mn", "space_group": "Fd-3m", "property": "a calculation that gave no result", "of": {"calculation": "a search for hops in a learned potential", "settings": {"ion": "Hf", "by": "vacancy"}}, "method": {"name": "a search for hops in a learned potential, for the crystal as relaxed in r²SCAN", "program": "UPET 0.3.1, and the DFT code"}, "notes": ["The remaining notes are on the crystal's structure and ground state.", "r²SCAN can give a metal moments that are too large, or that the real one lacks, and can choose the wrong order.", "r²SCAN's large moments on Mn made several metals' volumes over 5% too large in our tests."], "caution": "The crystal's structure or ground state is in some doubt; see the notes after the results.", "structure": {"origin_choice": 2, "cell": {"a": 12.25}, "sites": [["Hf", "16c", 0, 0, 0], ["Hf", "48f", 0.4363, 0.125, 0.125], ["Mn", "32e", 0.2113, 0.2113, 0.2113]], "relaxed_in": "r²SCAN", "starting_structure": "a calculated one from the Materials Project"}, "ground_state": {"method": "r²SCAN", "program": "dft", "energy_above_hull_meV_per_atom": 37, "magnetic_order": "antiferromagnetic"}, "notes_on_the_results": {"notes": ["No barrier is given for Hf by vacancies, since the lowest path that was found between Hf's own sites needs a hop of 3.15 Å, while Mn's lie 2.67 Å from them, so that a cycle of jumps through those, which isn't tried, may be lower. So DFT had no sound path to calculate. The search ran in the learned potential PET-OMat, in a supercell of 96 atoms that repeats every 12.2 Å, with the crystal's lattice held. The vacancy and its saddles were then relaxed again in a cell of 192 atoms (17.3 Å), whose energies are given. The vacancy is lowest at Hf1. It is 0.29 eV higher at Hf2. Energies are counted from the vacancy's lowest form. The vacancy's lowest hop is one from Hf1 to Hf2, of 3.15 Å, with its saddle at 0.81 eV. Of 4 candidate hops, 1 was followed to a saddle. As the potential relaxes them, without DFT, the hops that it followed to a saddle cross the crystal in all three directions at 0.81 eV, which fails a check and may be far off. That figure doesn't count as a value. Every barrier, place, length and energy here, but the perfect crystal's, comes from structures that the learned potential relaxed and DFT didn't. Within one search, any second potential only recalculates the energies, with no atom moved, and its figures aren't given here.", "The remaining notes are on the crystal's structure and ground state.", "Learned potentials relaxed some other structures of this formula and put them higher, and DFT didn't calculate them, so one may still be lower.", "In its magnetic order, a distortion strains the crystal by up to 0.4% and shifts atoms by up to 0.03 Å, which is averaged out in the structure that is given."]}, "run_times": {"this_calculation": ["The learned potential PET-OMat, relaxations and nudged elastic bands for a vacancy's hops, then single points of the smaller cell in MACE-MPA-0 (95 atoms, at least 1 path, minima and saddles relaxed again with 191 atoms): 2.0 min on 16 vCPUs (AMD EPYC)."]}}